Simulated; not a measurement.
{"formula": "CdSiAsP", "space_group": "Cc", "property": "spontaneous polarisation and its reversal", "method": {"name": "r²SCAN, with a search for a non-polar structure from which the Berry phase could be followed, at 0 K", "program": "The DFT code, with our own scripts for that search", "known_error": "The error of these figures isn't known, since our tests against measurement counted no such run."}, "notes": ["Of six far references that were found, DFT was given only the two that a learned potential, PET-OMat, chose after relaxing each itself. No value here is the potential's.", "References were sought only in the crystal's primitive cell. An antipolar order that needs a larger cell wasn't tried, and could lie far lower, even below the crystal.", "The search can miss a real ferroelectric, as in our tests it did NaNO₂, which reverses by turning its groups.", "The remaining notes are on the crystal's structure and ground state.", "The gap in r²SCAN is typically 20 to 30% too narrow, by our tests."], "caution": "Some of these results are doubtful; see the notes after them.", "structure": {"cell": {"a": 8.217, "b": 8.213, "c": 6.694, "beta": 127.05}, "sites": [["Cd", "4a", 0, 0.1332, 0], ["Si", "4a", 0.0128, 0.38, 0.5], ["As", "4a", 0.1545, 0.1443, 0.7493], ["P", "4a", 0.1121, 0.3991, 0.251]], "relaxed_in": "r²SCAN", "starting_structure": "a calculated one from the Open Quantum Materials Database"}, "values": {"spontaneous_polarisation_μC_per_cm2": null, "switching_barrier_upper_bound_meV_per_atom": null, "polar_well_depth_upper_bound_meV_per_atom": null, "ideal_switching_field_upper_bound_MV_per_cm": null}, "ground_state": {"method": "r²SCAN", "program": "dft", "energy_above_hull_meV_per_atom": 3, "magnetic_order": "none"}, "notes_on_the_results": {"notes": ["This run failed a check, so its figures are only in these notes, as calculated, and aren't given as values. The non-polar structure that was found is so distant that, without a firm path to it, it says little of the polar well.", "No polarisation or barrier is given. The reference is a non-polar structure halfway to the reversed crystal, but it has no gap, or one under 0.15 eV, in r²SCAN (whose gaps are usually too narrow). Each atom is taken straight to a nearby place of its kind in the reversed copy, so routes on which a group turns far, and most on which layers slide, aren't tried.", "Relaxed with its symmetry held, the reference has space group P-1, and came out 578 meV per atom above the crystal.", "With its own axes and origin, it has a = 5.561 Å, b = 5.656 Å, c = 5.668 Å, alpha = 78.02°, beta = 82.34° and gamma = 80.95°, with Cd at 2i (0.4487, 0.1602, 0.1808), Si at 2i (0.1171, 0.6021, 0.5861), As at 1a (0, 0, 0), As at 1c (0, 0.5, 0), P at 1b (0, 0, 0.5) and P at 1h (0.5, 0.5, 0.5).", "The reference lies so high that it says little of how firmly the crystal is polar, and no depth is given for the polar well.", "The search found only far references, which take a large shear, or a shift of over 1.2 Å for some atom or 0.56 Å as a root mean square. A real crystal may well not switch by so long a route."]}, "run_times": {"this_property": ["The learned potential PET-OMat, screening of polarisation-switching paths (8 atoms, 6 paths): 31 s on 4 vCPUs (AMD EPYC).", "r²SCAN relaxation, 7 runs (8 atoms): from 24 s (4×4×4 k-mesh, 21 steps) to 56 s (240 k-points, 22 steps) on 16 vCPUs (AMD EPYC), summing to 4.0 min.", "r²SCAN single point (8 atoms, 504 k-points): 16 s on 16 vCPUs (AMD EPYC).", "Together these used 71 vCPU-minutes."]}}